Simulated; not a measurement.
{"material": "amorphous SiO₂/largely crystalline HfO₂ with an oxide layer of 75% Sr and 25% Ca", "family": "dipole layers between amorphous silica and largely crystalline hafnia", "design": {"dopant": "Sr", "codopant": "Ca", "share": 25}, "added_cations_1e14_per_cm2": {"Ca": 1.81, "Sr": 5.44}, "method": "Learned potentials made this structure. NEP89 quenched the two films, and PET-MAD relaxed them, and then, with every mass set to 25 u, melted the middle of the stack at 5000 K, held it at 3200 K for 4.5 ps, cooled it to 1400 K in 9 ps and then to 100 K, and relaxed it. r²SCAN at 500 eV (PAW, Γ point, dipole correction) then relaxed it for up to 12 steps, towards 0.12 eV/Å. Atoms tagged 0 stayed where the potentials put them, and those tagged 2 moved as one body. The undoped stacks' and crystalline oxides' values were calculated beforehand in the DFT code, with the same PAW files. A threshold shift is the vacuum step of a blank, which is the same stack with a layer of HfO₂, less this stack's.", "check_against_measurements": "This method missed its check: for six elements, differences between mean shifts were 0.32 V off, where 0.25 was allowed and predicting no change gives 0.44. That supports a large change's direction, and not its size. The other quantities are unchecked. No measured shift was compared for Ca. Measured with Sr alone, in other stacks: the most negative of five caps of unknown dose (Kirsch et al., Applied Physics Letters, 2008), whose shifts were 0.25 to 0.6 V in size (Sivasubramani et al., VLSI Symposium 2007).", "limits": "There is no silicon channel, gate metal or fixed charge, and the layer was put at the interface by hand. The potentials have no explicit long-range electrostatics. PET-MAD's energies favour large dipoles more than r²SCAN's do, so it probably exaggerates differences between layers. The slab's free faces can set its gap. The melt's height is fixed by an assumed volume for each oxide, which the added thickness mostly repeats.", "note": "This is one small glass. Its step scatters from glass to glass by 0.6 to 1.2 V, depending on the layer, so only the mean of many is a prediction. A state's shares are as the DFT code divides it among the atoms, and another division would give other shares.", "zero_of_the_shifts": "The blank only adds HfO₂ to HfO₂, which should shift nothing, yet its vacuum step lies 0.26 ± 0.05 V from that of the stack with no layer, for an unknown cause. So the zero of these shifts is unsure by about that much, and those from the blank were mostly more negative than the measured ones.", "threshold_shift_of_all_cells_V": {"mean": -1.085, "standard_error": 0.088, "cells": 127, "mean_from_the_stack_with_no_layer": -0.816}, "r2SCAN": {"vacuum_step_hafnia_less_silica_eV": 0.93, "slab_gap_eV": 3.19, "highest_filled_state_shares": {"Si": 0.0, "O": 0.96, "Hf": 0.04, "Sr": 0.0, "Ca": 0.0}, "lowest_empty_state_shares": {"Si": 0.16, "O": 0.7, "Hf": 0.0, "Sr": 0.14, "Ca": 0.0}, "threshold_shift_V": -3.235, "largest_force_left_eV_per_angstrom": 0.439, "dopants": {"Ca": {"effective_coordination_number": 5.01, "oxygen_bond_angstrom": 2.329, "share_of_its_oxygens_on_Si": 0.64, "share_of_its_oxygens_on_Hf": 0.64}, "Sr": {"effective_coordination_number": 5.33, "oxygen_bond_angstrom": 2.525, "share_of_its_oxygens_on_Si": 0.88, "share_of_its_oxygens_on_Hf": 0.38}}, "Si_O_Si_bridges": 37, "oxygens_on_one_Si": 22, "O_O_bonds": 0}, "structure_from_the_learned_potentials": {"cell_angstrom": [10.5, 10.5, 29.0], "elements": "Si O Si Si Si O O Si O O Si O O O O O Si O Si O O O O Si O Si Si O O O O Si O O O Si Si Si O O O Si Si Si Si O Si O O O O O O Si O O Si O O O O O O O O O Si O O Si O O Hf Hf O O O O Hf O Hf O O O O O O O Hf O O O O Hf Hf O O O Hf Hf O O Hf Hf O O O Hf O O O O O O O Hf Hf O Hf O O O O O O O O Hf O Hf O Hf Hf O O Hf O Hf O Hf O Hf Hf O Sr Sr Sr Ca O O O O Sr O O O Sr O Sr Ca", "tags": "0001010000011000011101010110001101000011101101101010110000110100111010112122212111221112112122221221222122112211222122111122111212112112212211111111111111111111", "positions_angstrom": [[4.517, 4.554, 6.17], [3.075, 4.313, 6.864], [4.161, 9.939, 6.187], [8.665, 7.005, 11.773], [8.043, 7.101, 6.253], [4.228, 0.729, 10.218], [4.951, 3.144, 5.514], [3.866, 0.668, 8.668], [1.1, 3.578, 8.53], [8.564, 9.489, 8.619], [5.426, 1.963, 6.531], [7.621, 10.147, 11.106], [7.579, 3.012, 12.802], [9.339, 2.092, 8.258], [1.422, 2.11, 6.423], [8.844, 5.83, 5.656], [1.598, 0.598, 7.004], [9.018, 5.45, 11.461], [2.224, 1.105, 13.995], [8.469, 7.81, 10.368], [9.036, 8.365, 6.315], [4.706, 4.347, 13.338], [6.899, 2.22, 7.096], [8.532, 3.49, 13.994], [2.257, 0.732, 8.482], [4.664, 2.81, 13.879], [8.765, 9.451, 10.251], [7.51, 6.721, 7.751], [4.508, 1.939, 7.885], [8.569, 0.456, 6.362], [1.854, 8.672, 12.359], [0.656, 8.366, 11.234], [5.689, 4.797, 7.277], [5.693, 2.383, 14.992], [2.621, 10.382, 5.968], [6.006, 6.187, 8.049], [9.541, 4.578, 6.372], [8.461, 1.982, 6.877], [7.165, 6.947, 12.354], [5.688, 6.005, 9.587], [1.129, 7.49, 10.03], [9.264, 9.726, 7.152], [3.923, 0.68, 11.823], [3.46, 8.258, 12.442], [1.624, 3.633, 6.977], [3.042, 10.345, 14.552], [1.712, 6.246, 16.641], [5.227, 0.574, 5.716], [3.043, 2.539, 14.283], [0.638, 4.596, 6.113], [2.422, 1.003, 12.319], [5.017, 7.252, 7.329], [10.314, 9.701, 10.744], [5.648, 6.598, 17.594], [9.304, 4.631, 8.006], [4.519, 5.859, 5.179], [5.155, 7.275, 5.702], [0.322, 10.137, 7.196], [1.267, 4.903, 11.684], [4.274, 7.318, 17.067], [6.736, 7.377, 5.318], [7.919, 4.699, 14.92], [4.384, 8.617, 5.281], [4.37, 9.854, 7.827], [10.06, 7.688, 12.33], [9.897, 3.392, 10.482], [10.258, 4.403, 11.747], [8.979, 3.137, 5.855], [4.916, 1.746, 12.555], [10.008, 3.449, 8.891], [4.38, 9.645, 12.163], [9.154, 7.194, 14.791], [3.695, 2.88, 22.3], [1.884, 6.544, 19.802], [8.938, 1.47, 21.815], [3.697, 1.508, 23.775], [1.948, 3.998, 21.998], [7.303, 2.104, 19.959], [0.196, 2.884, 22.296], [3.714, 2.731, 20.127], [5.378, 1.44, 19.595], [3.658, 0.228, 19.707], [5.444, 1.47, 21.814], [3.693, 6.768, 23.746], [0.318, 5.327, 16.596], [0.459, 5.202, 19.555], [5.121, 2.481, 17.961], [1.95, 9.255, 21.986], [3.698, 3.945, 18.169], [3.435, 7.998, 20.149], [7.196, 4.329, 23.819], [0.535, 0.138, 19.38], [3.692, 4.326, 23.821], [0.198, 8.138, 22.267], [5.444, 5.476, 23.384], [8.944, 3.995, 22.004], [8.975, 7.764, 17.573], [3.701, 9.564, 23.805], [8.948, 0.214, 23.392], [10.469, 8.874, 18.41], [5.443, 3.996, 22.009], [0.198, 4.328, 23.813], [7.198, 8.135, 22.271], [7.291, 9.078, 17.308], [0.195, 6.768, 23.738], [5.441, 6.723, 21.792], [3.383, 5.338, 19.424], [10.438, 3.895, 18.291], [5.453, 9.253, 21.99], [1.948, 6.728, 21.788], [5.738, 9.254, 15.812], [3.953, 7.677, 13.858], [7.193, 1.51, 23.776], [0.2, 9.566, 23.805], [0.197, 1.509, 23.766], [9.108, 1.171, 19.68], [3.7, 8.136, 22.268], [7.193, 6.768, 23.747], [3.814, 8.857, 15.675], [0.368, 8.007, 20.159], [10.011, 3.873, 13.28], [8.243, 10.269, 15.91], [8.94, 6.725, 21.789], [7.202, 9.565, 23.81], [3.13, 9.646, 17.322], [0.106, 2.595, 20.114], [5.996, 10.268, 18.547], [1.947, 5.476, 23.377], [8.642, 4.514, 17.712], [7.193, 2.882, 22.302], [1.876, 7.16, 15.319], [8.843, 6.123, 16.34], [8.945, 5.476, 23.379], [5.504, 5.009, 17.653], [8.644, 9.939, 18.743], [5.45, 0.214, 23.394], [1.951, 1.472, 21.813], [9.863, 0.893, 16.106], [8.948, 9.253, 21.987], [1.951, 0.214, 23.391], [2.811, 5.037, 16.606], [2.011, 1.464, 19.687], [4.31, 9.018, 18.744], [1.875, 2.804, 18.12], [2.625, 5.816, 9.871], [7.04, 0.63, 13.834], [5.94, 8.357, 10.509], [6.944, 3.248, 16.82], [3.882, 7.242, 11.293], [6.088, 7.722, 18.702], [0.342, 9.734, 16.578], [0.712, 1.104, 14.509], [2.278, 4.987, 13.944], [1.49, 7.282, 17.887], [6.86, 6.888, 16.509], [9.504, 1.954, 17.784], [6.48, 4.51, 11.424], [8.722, 2.249, 15.021], [6.05, 6.398, 14.338], [0.281, 8.551, 14.528]]}, "structure_after_r2SCAN": {"cell_angstrom": [10.5, 10.5, 29.0], "elements": "Si O Si Si Si O O Si O O Si O O O O O Si O Si O O O O Si O Si Si O O O O Si O O O Si Si Si O O O Si Si Si Si O Si O O O O O O Si O O Si O O O O O O O O O Si O O Si O O Hf Hf O O O O Hf O Hf O O O O O O O Hf O O O O Hf Hf O O O Hf Hf O O Hf Hf O O O Hf O O O O O O O Hf Hf O Hf O O O O O O O O Hf O Hf O Hf Hf O O Hf O Hf O Hf O Hf Hf O Sr Sr Sr Ca O O O O Sr O O O Sr O Sr Ca", "tags": "0001010000011000011101010110001101000011101101101010110000110100111010112122212111221112112122221221222122112211222122111122111212112112212211111111111111111111", "positions_angstrom": [[4.517, 4.554, 6.17], [3.075, 4.313, 6.864], [4.161, 9.939, 6.187], [8.642, 6.981, 11.872], [8.043, 7.101, 6.253], [4.224, 0.84, 10.202], [4.951, 3.144, 5.514], [3.866, 0.668, 8.668], [1.1, 3.578, 8.53], [8.564, 9.489, 8.619], [5.426, 1.963, 6.531], [7.621, 10.108, 11.089], [7.573, 2.922, 12.794], [9.339, 2.092, 8.258], [1.422, 2.11, 6.423], [8.844, 5.83, 5.656], [1.598, 0.598, 7.004], [9.015, 5.432, 11.535], [2.311, 1.076, 13.982], [8.444, 7.755, 10.429], [9.036, 8.365, 6.315], [4.699, 4.247, 13.112], [6.899, 2.22, 7.096], [8.524, 3.352, 13.997], [2.257, 0.732, 8.482], [4.69, 2.796, 13.822], [8.767, 9.397, 10.258], [7.51, 6.721, 7.751], [4.508, 1.939, 7.885], [8.569, 0.456, 6.362], [1.845, 8.598, 12.441], [0.627, 8.319, 11.312], [5.689, 4.797, 7.277], [5.726, 2.486, 14.974], [2.621, 10.382, 5.968], [6.006, 6.187, 8.049], [9.541, 4.578, 6.372], [8.461, 1.982, 6.877], [7.178, 6.909, 12.53], [5.716, 5.997, 9.588], [1.085, 7.355, 10.166], [9.264, 9.726, 7.152], [3.923, 0.669, 11.797], [3.473, 8.238, 12.458], [1.624, 3.633, 6.977], [3.133, 10.328, 14.548], [2.138, 6.109, 16.621], [5.227, 0.574, 5.716], [3.1, 2.502, 14.276], [0.638, 4.596, 6.113], [2.427, 0.986, 12.305], [5.017, 7.252, 7.329], [10.333, 9.637, 10.704], [6.007, 6.526, 17.382], [9.304, 4.631, 8.006], [4.519, 5.859, 5.179], [5.155, 7.275, 5.702], [0.322, 10.137, 7.196], [1.218, 4.781, 11.717], [4.669, 7.182, 16.727], [6.736, 7.377, 5.318], [7.975, 4.581, 14.926], [4.384, 8.617, 5.281], [4.37, 9.854, 7.827], [9.974, 7.774, 12.418], [9.817, 3.375, 10.464], [10.2, 4.328, 11.761], [8.979, 3.137, 5.855], [4.952, 1.63, 12.597], [10.008, 3.449, 8.891], [4.312, 9.614, 12.002], [10.055, 6.366, 14.632], [4.057, 2.729, 22.262], [2.224, 6.401, 19.776], [9.3, 1.318, 21.777], [4.059, 1.356, 23.737], [2.31, 3.847, 21.96], [7.684, 1.962, 19.912], [0.558, 2.732, 22.258], [4.061, 2.608, 20.078], [5.753, 1.329, 19.584], [4.031, 0.109, 19.708], [5.806, 1.318, 21.776], [4.055, 6.616, 23.708], [0.77, 5.119, 16.641], [0.801, 5.054, 19.556], [5.501, 2.375, 17.952], [2.312, 9.103, 21.948], [4.058, 3.818, 18.081], [3.799, 7.853, 20.098], [7.558, 4.177, 23.781], [0.907, 0.003, 19.299], [4.054, 4.174, 23.783], [0.56, 7.986, 22.229], [5.806, 5.325, 23.346], [9.306, 3.844, 21.966], [9.41, 7.661, 17.303], [4.063, 9.412, 23.767], [9.31, 0.062, 23.354], [10.876, 8.744, 18.318], [5.805, 3.844, 21.971], [0.56, 4.177, 23.775], [7.56, 7.983, 22.233], [7.632, 8.972, 17.248], [0.557, 6.616, 23.7], [5.803, 6.572, 21.754], [3.736, 5.235, 19.293], [10.82, 3.752, 18.277], [5.815, 9.101, 21.952], [2.31, 6.576, 21.75], [5.952, 9.416, 15.852], [4.202, 7.83, 13.822], [7.555, 1.358, 23.738], [0.562, 9.414, 23.767], [0.559, 1.358, 23.728], [9.476, 1.01, 19.646], [4.061, 7.984, 22.23], [7.555, 6.617, 23.709], [4.077, 8.887, 15.655], [0.714, 7.879, 20.08], [9.994, 3.7, 13.257], [8.552, 10.011, 15.724], [9.302, 6.573, 21.751], [7.564, 9.413, 23.772], [3.375, 9.473, 17.38], [0.465, 2.431, 20.068], [6.374, 10.152, 18.559], [2.309, 5.325, 23.339], [9.024, 4.379, 17.595], [7.555, 2.73, 22.264], [2.224, 7.02, 15.297], [9.17, 5.901, 16.248], [9.307, 5.324, 23.341], [5.876, 4.938, 17.442], [9.021, 9.784, 18.618], [5.812, 0.062, 23.356], [2.313, 1.32, 21.775], [10.054, 0.766, 16.054], [9.31, 9.102, 21.949], [2.313, 0.062, 23.353], [3.229, 4.897, 16.506], [2.371, 1.347, 19.663], [4.648, 8.941, 18.75], [2.232, 2.703, 18.082], [2.64, 5.704, 10.044], [7.002, 0.54, 13.971], [5.973, 8.255, 10.674], [7.248, 3.145, 16.795], [3.859, 7.184, 11.334], [6.398, 7.603, 18.539], [0.669, 9.702, 16.494], [0.809, 1.195, 14.499], [1.639, 4.644, 14.17], [1.891, 7.146, 17.854], [7.235, 6.888, 16.304], [9.81, 1.826, 17.746], [6.52, 4.404, 11.376], [8.739, 2.118, 15.042], [5.795, 6.012, 14.441], [0.521, 8.288, 14.615]]}, "run_times": ["melt and quench of 2 cells with the learned potential PET-MAD, 64 runs (160 atoms): 2,532 to 5,174 s each on 4 vCPUs (AMD EPYC, Intel Xeon).", "r²SCAN relaxation, 127 runs (160 atoms): 103 to 1,049 s each on 16 vCPUs (AMD EPYC, Intel Xeon).", "HSE06 single point, 4 runs (160 atoms): 415 to 643 s each on 16 vCPUs (AMD EPYC)."]}